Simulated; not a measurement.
{"conductor": "TiN (rock salt)", "boundary": "Σ5 (001) twist boundary", "disorientation_deg": 36.9, "series": ["The resistance of grain boundaries in TiN (rock salt): twist on (001)", "The resistance of the Σ5 (001) twist boundary in cubic conductors"], "method": "Landauer transmission at zero bias between two semi-infinite perfect crystals, from plane-wave PAW DFT in our DFT code, in r²SCAN, PBEsol and LAK (the meta-GGA of Lebeda, Aschebrock and Kümmel), all on one structure. The junction's potential comes from a slab of 228 atoms, with about 15 Å or more of each crystal, k-points that span 57 Å or more, Fermi–Dirac occupations at 300 K and no search for lower electronic states. Each crystal's potential comes from a bulk run of its own. The plane waves fade out smoothly around 510 eV in r²SCAN, 480 eV in PBEsol and 570 eV in LAK. The conductance per area, G, is averaged over the electrons' energies at 300 K, with the atoms at rest, and is summed over 266 inequivalent k-points in r²SCAN, which the program refined. With G₁ and G₂ the perfect crystals' ballistic conductances, the specific resistance is 1/G − (1/G₁ + 1/G₂)/2, a formula that takes the arriving electrons' directions to be randomised. 1 fΩ m² is 10⁻¹⁵ Ω m². In r²SCAN, PBEsol and LAK we left out the program's second self-consistent run, at 300 K and on refined k-points.", "structure_found_by": "The clean boundary is flat, ordered and at 0 K. 3,110 trials on interatomic potentials, ranked by the learned potential PET-MAD, proposed its forms, at the crystal's own composition. r²SCAN relaxed the best in a periodic bicrystal, whose boundaries are about 13 Å apart, and this is the lowest that ended soundly, or the simplest that ties with it. It was then set between two perfect crystals at r²SCAN's lattice, which were held at the offset of that bicrystal's grains, and r²SCAN relaxed the 19 Å between them again, in a slab with about 7 Å or more of each.", "tests": "On 15 ordered grain boundaries in 11 conductors, 25 Å of each crystal in the slab changed the resistance by at most 0.5%. Relaxing a region about 10 Å thicker around each of those boundaries changed its resistance by at most 2%. As a second code, SIESTA with TBtrans repeated 200 of our smaller ordered boundaries in PBEsol, on the same structures and by the same formula. Of those, 95 had a guest, and 183 were drawn at random. It gave no result on 2 more. Our DFT code's whole resistance differed from SIESTA's by a median 1.3%, and by at most 20%.", "lab_check": "We found no usable measurement of the resistance of a boundary or fault in such a compound. On elemental metals' clean boundaries this method missed its lab check, as in earlier studies, since real polycrystals resisted up to several times as much.", "doubts": ["Some of these results are doubtful; see the notes after them."], "results": {"r²SCAN": {"specific_resistance_fOhm_m2": 1.22, "conductance_per_fOhm_m2": 0.4753, "perfect_crystal's_ballistic_conductance_per_fOhm_m2": 1.13, "percent_of_channels_reflected": 57.8, "percent_that_must_reflect_for_want_of_a_channel_at_the_same_wavevector_of_this_cell": 6.0, "program's_estimate_of_the_k_sum's_error_in_the_conductance_percent": 0.7}, "PBEsol": {"specific_resistance_fOhm_m2": 1.22, "conductance_per_fOhm_m2": 0.4739, "perfect_crystal's_ballistic_conductance_per_fOhm_m2": 1.12, "percent_of_channels_reflected": 57.7, "percent_that_must_reflect_for_want_of_a_channel_at_the_same_wavevector_of_this_cell": 6.0, "program's_estimate_of_the_k_sum's_error_in_the_conductance_percent": 0.7}, "LAK": {"specific_resistance_fOhm_m2": 1.21, "conductance_per_fOhm_m2": 0.4772, "perfect_crystal's_ballistic_conductance_per_fOhm_m2": 1.13, "percent_of_channels_reflected": 57.7, "percent_that_must_reflect_for_want_of_a_channel_at_the_same_wavevector_of_this_cell": 6.0, "program's_estimate_of_the_k_sum's_error_in_the_conductance_percent": 0.7}}, "range_across_methods_as_percent_of_their_mean": 0.5, "resistivity_that_one_such_boundary_across_a_line_every_10_nm_would_add_uOhm_cm": {"r²SCAN": 12.2, "PBEsol": 12.2, "LAK": 12.1}, "copper_calculated_likewise": {"boundary": "Σ5 (210)[001] symmetric tilt boundary", "specific_resistance_fOhm_m2": {"r²SCAN": 0.142, "PBEsol": 0.14, "LAK": 0.146}, "this_boundary's_over_that": {"r²SCAN": 8.6, "PBEsol": 8.7, "LAK": 8.3}}, "the_boundary": {"about": "In r²SCAN, for the clean boundary in the periodic bicrystal. A bond joins unlike atoms within 2.64 Å. An atom is disturbed if its neighbours lie, as a root mean square, over a tenth of the shortest bond from their places in either grain.", "lattice_constants_A": [4.232, 4.232, 4.232], "energy_J_m2": 2.335, "excess_volume_A3_per_A2": 0.51, "repeat's_area_A2": 44.8, "the_boundary's_plane_is": "no mirror or glide plane", "disturbed_atoms_per_nm2": 62.5, "net_bonds_missing_per_nm2": 13.4, "shortest_distances_A": {"bicrystal": {"N–N": 2.7, "N–Ti": 1.93, "Ti–Ti": 2.76}, "bulk": {"N–N": 2.99, "N–Ti": 2.12, "Ti–Ti": 2.99}}}, "its_electrons": {"method": "r²SCAN", "percent_reflected_at_0.15_eV_below_the_Fermi_level_at_it_and_0.15_eV_above": [58, 58, 58], "least_and_most_Bader_charge_e": {"between_the_crystals": {"N": [-1.84, -1.74], "Ti": [1.64, 1.85]}, "in_the_lower_crystal": {"N": -1.83, "Ti": 1.83}}}, "structure": {"repeat_in_the_plane_A": [[6.6917, 0.0, 0.0], [0.0, 6.6917, 0.0]], "lower_crystal": {"fills_the_heights_below_A": 3.096, "vectors_A": [[-1.3383, 2.6767, 0.0], [-2.6767, -1.3383, 0.0], [2.0075, -0.6692, 2.1161]], "atoms_A": [["Ti", -2.677, -1.338, 4.154], ["N", 0.0, 0.0, 6.27]]}, "atoms_between_A": [["N", 4.684, 0.668, 4.14], ["N", 2.008, 6.024, 4.14], ["N", 6.024, 4.684, 4.14], ["N", 3.346, 3.346, 4.153], ["N", 0.668, 2.008, 4.14], ["Ti", 4.01, 5.351, 4.161], ["Ti", 1.341, 4.01, 4.161], ["Ti", 5.351, 2.681, 4.161], ["Ti", 2.681, 1.341, 4.161], ["Ti", 0.0, 0.0, 4.176], ["N", 0.0, 0.0, 6.267], ["N", 1.337, 4.017, 6.278], ["N", 5.354, 2.674, 6.278], ["N", 2.674, 1.337, 6.278], ["N", 4.017, 5.354, 6.278], ["Ti", 4.681, 0.67, 6.242], ["Ti", 2.011, 6.022, 6.242], ["Ti", 3.346, 3.346, 6.289], ["Ti", 6.022, 4.681, 6.242], ["Ti", 0.67, 2.011, 6.242], ["Ti", 0.0, 0.0, 8.356], ["N", 6.017, 4.681, 8.385], ["N", 2.01, 6.017, 8.385], ["N", 0.675, 2.01, 8.385], ["N", 4.681, 0.675, 8.385], ["N", 3.346, 3.346, 8.399], ["Ti", 5.37, 2.651, 8.405], ["Ti", 1.321, 4.041, 8.405], ["Ti", 2.651, 1.321, 8.405], ["Ti", 4.041, 5.37, 8.405], ["Ti", 3.346, 3.346, 10.398], ["N", 0.0, 0.0, 10.434], ["N", 1.341, 4.02, 10.505], ["N", 2.672, 1.341, 10.505], ["N", 5.351, 2.672, 10.505], ["N", 4.02, 5.351, 10.505], ["Ti", 0.68, 1.991, 10.525], ["Ti", 4.701, 0.68, 10.525], ["Ti", 1.991, 6.012, 10.525], ["Ti", 6.012, 4.701, 10.525], ["Ti", 4.274, 5.623, 12.605], ["Ti", 1.069, 4.274, 12.605], ["Ti", 5.623, 2.417, 12.605], ["Ti", 2.417, 1.069, 12.605], ["N", 0.89, 2.248, 12.64], ["N", 2.248, 5.802, 12.64], ["N", 4.444, 0.89, 12.64], ["N", 5.802, 4.444, 12.64], ["N", 2.021, 0.693, 14.816], ["N", 0.693, 4.671, 14.816], ["N", 4.671, 5.999, 14.816], ["N", 5.999, 2.021, 14.816], ["Ti", 5.375, 4.068, 14.815], ["Ti", 4.068, 1.317, 14.815], ["Ti", 2.624, 5.375, 14.815], ["Ti", 1.317, 2.624, 14.815], ["N", 3.346, 3.346, 14.878], ["Ti", 0.0, 0.0, 14.954], ["Ti", 3.346, 3.346, 16.921], ["Ti", 2.032, 0.702, 16.929], ["Ti", 5.99, 2.032, 16.929], ["Ti", 0.702, 4.66, 16.929], ["Ti", 4.66, 5.99, 16.929], ["N", 0.0, 0.0, 16.925], ["N", 5.357, 4.02, 16.936], ["N", 2.672, 5.357, 16.936], ["N", 1.335, 2.672, 16.936], ["N", 4.02, 1.335, 16.936], ["N", 3.346, 3.346, 19.054], ["N", 2.009, 0.672, 19.049], ["N", 4.683, 6.02, 19.049], ["N", 6.02, 2.009, 19.049], ["N", 0.672, 4.683, 19.049], ["Ti", 1.336, 2.673, 19.079], ["Ti", 5.356, 4.019, 19.079], ["Ti", 0.0, 0.0, 19.025], ["Ti", 2.673, 5.356, 19.079], ["Ti", 4.019, 1.336, 19.079], ["N", 5.353, 4.013, 21.181], ["N", 4.013, 1.339, 21.181], ["N", 2.678, 5.353, 21.181], ["N", 1.339, 2.678, 21.181], ["N", 0.0, 0.0, 21.168], ["Ti", 6.026, 2.007, 21.163], ["Ti", 4.685, 6.026, 21.163], ["Ti", 3.346, 3.346, 21.161], ["Ti", 2.007, 0.666, 21.163], ["Ti", 0.666, 4.685, 21.163]], "upper_crystal": {"fills_the_heights_above_A": 22.227, "vectors_A": [[-2.6767, 1.3383, 0.0], [-1.3383, -2.6767, 0.0], [2.0075, 0.6692, 2.1161]], "atoms_A": [["Ti", 2.007, 0.669, 16.937], ["N", 3.346, 3.346, 19.053]]}}, "notes_on_the_results": {"doubts": ["In the transmission's longer slab r²SCAN leaves a force of 0.18 eV/Å on a relaxed atom."]}, "run_times": ["r²SCAN relaxation between two leads, in our DFT code (148 atoms): 283 s on 32 vCPUs (Intel Xeon).", "r²SCAN transmission in our DFT code (228 atoms): 104 s on one H100.", "PBEsol transmission in our DFT code (228 atoms): 97 s on one H100.", "LAK transmission in our DFT code (228 atoms): 121 s on one H100."]}